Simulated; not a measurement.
{"formula": "LiB6C", "space_group": "Amm2", "property": "second-order optical susceptibility", "method": {"name": "r²SCAN perturbation theory to third order, for the electrons at low frequency with the ions held", "program": "The DFT code, with our own scripts for the figures over directions", "known_error": "In our tests on 17 crystals with gaps over 1.5 eV in r²SCAN, a main entry was typically 15% from the one measured with infrared light and at worst 3 times it, in NaNO₂, and small entries were far rougher."}, "notes": ["The response has local fields but no excitons, and keeps r²SCAN's own gap, which is about 1.5 eV on its k-mesh, though a mesh can miss the band edges.", "d is half of χ⁽²⁾, in Voigt's notation with x, y and z along a, b and c. Symmetry, and Kleinman's at low frequency, gives the entries that aren't listed, and all change sign in the inverted crystal.", "A powder's d is Kurtz and Perry's root mean square over orientations, which ignores phase matching. The largest d is a size, without its sign.", "Miller's ratio is the powder's d over the cube of the mean linear susceptibility.", "The remaining notes are on the crystal's structure and ground state.", "The gap in r²SCAN is typically 20 to 30% too narrow, by our tests."], "values": {"powder_d_pm_per_V": 1.35, "largest_d_with_pump_and_harmonic_polarised_alike_pm_per_V": 1.88, "light_polarised_for_that_d": "at θ = 56° from z and φ = 90° from x", "d_pm_per_V": {"d32": 1.68, "d31": 1.11, "d33": -0.31}, "refractive_indices_for_light_polarised": {"along a": 2.92, "along b": 2.45, "along c": 2.601}, "miller_ratio_pm_per_V": 0.006}, "structure": {"cell": {"a": 4.693, "b": 8.987, "c": 5.635}, "sites": [["Li", "4d", 0, 0.206, 0], ["B", "4c", 0.3171, 0, 0.0634], ["B", "4c", 0.3166, 0, 0.578], ["B", "4e", 0.5, 0.1694, 0.158], ["B", "4e", 0.5, 0.169, 0.4829], ["B", "8f", 0.1937, 0.0978, 0.3214], ["C", "4c", 0.146, 0, 0.8194]], "relaxed_in": "r²SCAN", "starting_structure": "a calculated one from the Materials Project"}, "ground_state": {"method": "r²SCAN", "program": "dft", "energy_above_hull_meV_per_atom": 0, "magnetic_order": "none"}, "run_times": {"this_property": ["r²SCAN DFPT Raman tensors and χ⁽²⁾ with their ground state (16 atoms, 5×5×5 k-mesh, 576-point k-mesh for the density and further k-points of its own for the field's response): 1.7 min on 16 vCPUs (AMD EPYC)."]}}